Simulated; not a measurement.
{"formula": "YHfPd6", "space_group": "P4/mmm", "property": "orbital make-up of the electronic states", "method": {"name": "r²SCAN, with Löwdin's projections of the states", "program": "our DFT code", "known_error": "In our tests on 61 crystals, our DFT code and VASP agreed within 0.05 eV on a centre and 1 point on a share nine times in ten, but another choice of orbitals often changes a share by 10 to 60% of itself, and typically moves a centre by 0.1 eV, or by 0.3 for an early metal's d and 0.7 for a metal's p."}, "notes": ["Our DFT code projects the states on free atoms' orbitals, made orthogonal by Löwdin's method, and our own script averages over energy, so counts and shares are approximate.", "A shell's centre is the mean energy of the middle 80% of its filled states, over all its element's atoms, and its marks are the means around their 10% and 90% points. Its count includes its share of the bonds, so a formally empty shell has one too.", "Energies are from the Fermi level, and states are counted down to −12 eV, or −17 for Y 4d and Hf 5d. A shell may have gaps between its marks, so its centre is a mean and needn't be a level. Weight in a distant band can pull a mark far out, and the centre too.", "Densities of states are of both spins, and are converged to about 5%, except beside narrow peaks and in dips. Those at the Fermi level are averaged over about 0.1 eV, so beside a steep edge they take in its tail.", "The d shell of Y is wide enough to take in part of the neighbours' states, so its weight in the filled states and at the Fermi level can be too high.", "These states are calculated without spin–orbit coupling, which would split Hf 5d."], "caution": "Some of these results are doubtful; see the notes after them.", "structure": {"cell": {"a": 4.034, "c": 8.082}, "sites": [["Y", "1a", 0, 0, 0], ["Hf", "1b", 0, 0, 0.5], ["Pd", "1c", 0.5, 0.5, 0], ["Pd", "1d", 0.5, 0.5, 0.5], ["Pd", "4i", 0, 0.5, 0.2612]], "relaxed_in": "r²SCAN", "starting_structure": "a calculated one, made by putting other elements into a structure from the Materials Project or the Crystallography Open Database and relaxing it with the learned potential PET-OMat"}, "values": {"filled_shells": {"Y 4d": {"electrons_per_atom": 2.0, "centre_eV": -2.83, "lower_mark_eV": -4.7, "upper_mark_eV": -0.6}, "Hf 5d": {"electrons_per_atom": 2.7, "centre_eV": -3.22, "lower_mark_eV": -5.0, "upper_mark_eV": -0.7}, "Pd 4d": {"electrons_per_atom": 9.3, "centre_eV": -2.95, "lower_mark_eV": -4.6, "upper_mark_eV": -1.2}}, "states_at_the_fermi_level_per_eV_per_atom": 0.2, "mean_states_per_eV_per_atom_in_ranges_from_the_fermi_level": {"−1.5 to 0 eV": 0.82, "−0.3 to 0 eV": 0.25, "0 to 0.3 eV": 0.15, "0 to 1.5 eV": 0.1}, "shares_at_the_fermi_level_percent": {"Hf 5d": 22, "Y 4d": 16, "Pd 4d": 16, "the rest": 47}, "states_at_the_fermi_level_per_eV_per_atom_of_its_element": {"Y 4d": 0.26, "Hf 5d": 0.34, "Pd 4d": 0.041}}, "ground_state": {"method": "r²SCAN", "program": "our DFT code", "energy_above_hull_meV_per_atom": 0, "magnetic_order": "none"}, "notes_on_the_results": {"notes": ["Within 1.5 eV of the Fermi level the density of states, per eV and atom and averaged over about 0.1 eV, is highest (1.35) at the lower end of that range. Within 1.5 eV of the Fermi level it is lowest (0.037) at +1.15 eV.", "The rest of the states lies in shells that aren't named, such as most elements' outer s, or in no orbital, as between the atoms. At the Fermi level it is so large that the named shells are a poor description. Most metals' empty p shells aren't projected on, so their neighbours' counts and shares take in part of that weight."]}, "run_times": {"this_property": ["Our DFT code, r²SCAN single point with density of states (8 atoms, 405 k-points, 2,048-point k-mesh for the density of states): 53 s on 4 vCPUs (AMD EPYC)."]}}